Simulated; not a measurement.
{"material": "A free film of antipolar orthorhombic (Pbca) ZrO2 with (201) faces, 5 layers of cations thick, at its crystal's own lattice, bare", "series": ["A free film of antipolar orthorhombic (Pbca) ZrO2 with (201) faces, at its crystal's own lattice, bare. What changes is the thickness.", "A free film of ZrO2 with faces that come from the fluorite cube's {110}, 5 layers of cations thick, at its crystal's own lattice, bare. What changes is the phase and its face.", "A free film of a compound in the phase antipolar orthorhombic (Pbca) with (201) faces, 5 layers of cations thick, at its crystal's own lattice, bare. What changes is the compound."], "method": "Plane-wave PAW DFT in VASP 6.6.1, with static nuclei and a 600 eV cutoff, on a neutral periodic film of Zr20O40 with 14 Å of vacuum and a dipole correction. It was cut from the crystal's r²SCAN+rVV10 structure (indexed on a cell of 10.068, 5.263 and 5.085 Å at 90.0°, 90.0° and 90.0°), with a face of 5.263 × 14.311 Å at 90.0°. Energies are on a 2×1 k-mesh that is shifted off Γ. Levels are on a 2×2 one with Γ, which can miss a band's edge, and so are HSE06's energies, as differences from r²SCAN+rVV10's. One-shot HSE06 is HSE06's energy and levels on r²SCAN+rVV10's orbitals, without self-consistency. There is no vibrational energy, substrate or electrode. The learned potential PET-MAD, with an electrostatic term of ours, relaxed 2279 arrangements of a face on 5 cuts of the crystal, with the inside held, and then 100 whole films. It also relaxed 6 starts made from the forms that like films take at another thickness or strain, in a smaller cell or in a like compound. With steps from PET-MAD, r²SCAN+rVV10 relaxed 3 structures, and this is the lowest that keeps the phase. The others ended +0.00 and -0.29 eV from it. No larger cell was searched, and no other phase unless this film or a like one fell into it. Every atom was free, with no symmetry. The other functionals' values are single points on that structure and on its crystal's. By our own marks, a film keeps its phase if at most a twentieth of its middle layers' bonds break, as few are new, and as vectors they lie within 0.35 Å of the crystal's on average. A bond that moves by over 1.2 Å counts as broken.", "known_errors": ["r²SCAN+rVV10's bare surface energies, as means over Wulff shapes, against 17 measured on oxides, nearly all by calorimetry on powders: 28% off on average (our mark is 25%), and 7 are too large in size; the changes between them are 79% off (mark 50%), and 37 of 49 go the right way. This missed our marks. The measurements disagree too: monoclinic ZrO2 has 3.45 J/m² by its heat of solution (Radha et al., 2009), and 1.93 by that of adsorbing water (Drazin and Castro, 2015).", "r²SCAN+rVV10's shifts of the outer atoms, against 18 from diffraction on TiO2, Al2O3, MgO and ZnO: 64% off on average (our mark is 40%), and 12 are too large in size; 16 of 18 have the right sign. This missed our marks.", "The crystals' ionisation energies in HSE06, one-shot or self-consistent, against 9 from photoemission on oxides and GaN: 7% off on average (our mark is 10%), and 3 are too large in size; the changes between them are 71% off (mark 50%), and 24 of 27 go the right way. This missed our marks.", "A search with twice the effort, from another seed, found a lower form, by over 0.02 J/m², in 0 of 40 bare films that keep their phase. The largest gain was 0.00 J/m², or 0% of their mean surface energy.", "The records give the forms so found, but a film with no such start may have missed as much.", "In PBEsol, Quantum ESPRESSO's energies for each area differ from VASP's by 1.1% on average, in 82 of our bare films.", "On average over the 319 of our bare ZrO2 films that had both, one-shot HSE06 differs from self-consistent HSE06 by 0.2% in the energy for each area, +0.05 eV (+0.6%) in the ionisation energy and +0.12 eV (+2.4%) in the gap."], "doubts": ["Some of these results are doubtful; see the notes after them."], "thickness_at_the_crystal's_density_nm": 0.89, "r²SCAN+rVV10_phase": "Of the 78 bonds that its middle has as cut, it has broken 1, and it has made 1 new. As vectors they lie 0.27 Å from the crystal's. The coordination there is 6.8. So it keeps its phase. It is only metastable, as another film that was found lies 0.29 eV a cell (14 meV per cation) lower in r²SCAN+rVV10, at the same lattice. Of the 78 bonds that that one's middle has as cut, it has broken 4, and it has made 2 new. As vectors they lie 0.38 Å from the crystal's. The coordination there is 7.1. So it has left its phase, as it was cut. Of the compound's crystals that we calculated, each turned and strained to fit, the nearest to its middle is antipolar orthorhombic (Pbca), with the atoms a root-mean-square 0.42 Å off, and the next is polar orthorhombic (Pca2₁), at 0.42 Å. That is no close fit.", "energies": {"about": "The film's energy over that of its crystal, for the area of its two faces, so it's their mean.", "surface_energy_J_per_m2": {"r²SCAN+rVV10": 1.779, "r²SCAN": 1.542, "PBEsol": 1.446, "LDA": 1.688, "one-shot HSE06": 1.445, "spread_as_percent_of_the_main_value": 19}, "the_compound's_usual_phase": "monoclinic (P2₁/c)", "the_film's_energy_over_that_phase's_crystal_meV_per_cation": {"r²SCAN+rVV10": 857.4, "r²SCAN": 764.6, "PBEsol": 720.9, "LDA": 820.0, "one-shot HSE06": 733.7}, "its_own_crystal's_part_of_that_meV_per_cation": {"r²SCAN+rVV10": 21.0, "r²SCAN": 39.8, "PBEsol": 41.0, "LDA": 26.4, "one-shot HSE06": 54.5}}, "r²SCAN+rVV10_stress": {"about": "The film's stress beyond its crystal's, as the mean of its two faces. It's positive where a face would shrink, and x is along the cell's first axis.", "surface_stress_N_per_m": {"xx": -0.66, "yy": 5.39, "xy": -0.2}}, "levels_eV": {"the_top's_vacuum_over_the_bottom's": {"r²SCAN+rVV10": -0.28, "r²SCAN": -0.28, "PBEsol": -0.23, "LDA": -0.24}, "about_the_edges": "Against the vacuum beside each face. The film's own edges are its last filled and first empty levels, wherever in the film they lie. The crystal's edges are those of the bulk, placed by the mean potential at the middle layers' cations, so they leave out surface states and confinement.", "the_film's_own_edges": {"r²SCAN+rVV10": {"top": {"ionisation_energy": 5.97, "electron_affinity": 2.29}, "bottom": {"ionisation_energy": 6.25, "electron_affinity": 2.57}, "gap": 3.68}, "one-shot HSE06": {"top": {"ionisation_energy": 6.71, "electron_affinity": 1.87}, "bottom": {"ionisation_energy": 6.99, "electron_affinity": 2.15}, "gap": 4.84}}, "the_crystal's_edges": {"r²SCAN+rVV10": {"top": {"ionisation_energy": 6.69, "electron_affinity": 2.33}, "bottom": {"ionisation_energy": 6.97, "electron_affinity": 2.62}, "gap": 4.36}, "one-shot HSE06": {"top": {"ionisation_energy": 7.44, "electron_affinity": 1.87}, "bottom": {"ionisation_energy": 7.73, "electron_affinity": 2.16}, "gap": 5.57}}}, "r²SCAN+rVV10_structure": {"about": "Coordinations are Hoppe's effective ones, with their weighted bond lengths. An anion's charge is Bader's, with its hydrogens'. A face's anions are those down to 1.2 Å under its outer layer of cations.", "space_group_within_0.05_A": "P1", "its_cut_leaves_two_like_faces": true, "the_crystal": {"coordination": 6.8, "bond_A": 2.151, "bader_charge_e": 2.68, "anions": ["8 O on 3 cations at 2.12 Å, -1.34 e", "8 O on 4 cations at 2.19 Å, -1.35 e"]}, "layers_of_cations_from_the_top": {"coordination": [4.9, 6.5, 6.8, 6.4, 5.3], "bond_A": [2.068, 2.152, 2.167, 2.143, 2.087], "bader_charge_e": [2.6, 2.66, 2.67, 2.66, 2.6]}, "spacings_between_them_A": [1.7, 1.737, 2.022, 1.39], "their_changes_from_the_crystal's_percent": [-5.0, -2.9, 13.1, -22.3], "each_face's_anions_and_any_foreign_ones_inside": {"top": ["2 O on 2 cations at 2.06 Å, -1.32 e", "6 O on 3 cations at 2.14 Å, -1.31 e"], "bottom": ["3 O on 2 cations at 2.00 Å, -1.26 e", "6 O on 3 cations at 2.13 Å, -1.31 e"]}, "cell_A": [[5.263, 0.0, 0.0], [0.0, 14.311, 0.0], [0.0, 0.0, 22.7]], "fractional_positions": {"O": "0.5175 0.9062 0.6917; 0.5085 0.4051 0.6914; 0.2505 0.1382 0.6721; 0.2598 0.6382 0.6714; 0.7287 0.6581 0.6581; 0.7318 0.1607 0.6559; 0.0972 0.2978 0.6279; 0.1202 0.7898 0.6197; 0.2336 0.0017 0.5935; 0.2216 0.5013 0.5911; 0.6242 0.8175 0.5862; 0.5951 0.3405 0.5834; 0.7481 0.5193 0.5820; 0.7404 0.0209 0.5816; 0.3941 0.1780 0.5636; 0.3751 0.6482 0.5425; 0.9070 0.2400 0.5281; 0.8843 0.6998 0.5199; 0.2421 0.8740 0.5083; 0.2561 0.3854 0.5018; 0.1006 0.0713 0.4929; 0.7486 0.9007 0.4928; 0.7516 0.4101 0.4867; 0.6083 0.1217 0.4604; 0.6559 0.5804 0.4411; 0.2001 0.5258 0.4335; 0.2692 0.7407 0.4319; 0.2444 0.2500 0.4298; 0.3730 0.9602 0.4177; 0.7367 0.7721 0.4159; 0.7596 0.2731 0.4130; 0.8768 0.9977 0.3896; 0.8253 0.4567 0.3590; 0.3339 0.3840 0.3528; 0.2524 0.1237 0.3496; 0.1064 0.8179 0.3446; 0.2420 0.6304 0.3360; 0.7107 0.6450 0.3341; 0.7278 0.1446 0.3340; 0.5605 0.8883 0.3083", "Zr": "0.4667 0.7738 0.6583; 0.5023 0.0378 0.6548; 0.4987 0.5313 0.6536; 0.4613 0.2722 0.6526; 0.0149 0.6424 0.5945; 0.0229 0.1433 0.5899; 0.9638 0.8948 0.5687; 0.9665 0.3863 0.5668; 0.4702 0.5134 0.5088; 0.4523 0.0139 0.5055; 0.5385 0.2653 0.5007; 0.5407 0.7609 0.4987; 0.0356 0.8781 0.4223; 0.9687 0.1365 0.4179; 0.0302 0.3880 0.4170; 0.9753 0.6498 0.4001; 0.4917 0.5275 0.3635; 0.4674 0.2421 0.3564; 0.5424 0.0116 0.3466; 0.4618 0.7638 0.3459"}}, "notes_on_the_results": {"doubts": ["No barrier towards the lower film was calculated, so this one may only rest on a shoulder on the way there."]}, "run_times": ["a crystal's r²SCAN+rVV10 relaxation in VASP, with steps from PET-MAD, 10 runs (12 to 24 atoms): 274 to 1,537 s each on 16 vCPUs (AMD EPYC, Intel Xeon).", "a search of the faces with the learned potential PET-MAD, 6 runs (60 atoms): 420 to 1,109 s each on 16 vCPUs (AMD EPYC, Intel Xeon).", "a film's r²SCAN+rVV10 relaxation in VASP, with steps from PET-MAD, 3 runs (60 atoms): 831 to 1,717 s each on 16 vCPUs (AMD EPYC).", "relaxations with the learned potential PET-MAD, 2 runs (60 atoms): 59 to 86 s each on 8 vCPUs (AMD EPYC, Intel Xeon).", "a film's single points in VASP, in r²SCAN+rVV10, r²SCAN, PBEsol and the LDA, with Bader's charges by critic2 (60 atoms): 1,776 s on 16 vCPUs (AMD EPYC).", "a film's one-shot HSE06 single point in VASP, after one in r²SCAN+rVV10 (60 atoms): 1,230 s on 32 vCPUs (AMD EPYC).", "a crystal's single points in VASP, in r²SCAN+rVV10, r²SCAN, PBEsol and the LDA, with Bader's charges by critic2, 3 runs (12 to 24 atoms): 179 to 523 s each on 16 vCPUs (AMD EPYC).", "a crystal's one-shot HSE06 single point in VASP, after one in r²SCAN+rVV10, 2 runs (24 atoms): 330 to 877 s each on 16 vCPUs (AMD EPYC).", "a crystal's one-shot HSE06 single point in VASP, after one in r²SCAN+rVV10 (12 atoms): 197 s on 8 vCPUs (AMD EPYC).", "a crystal's r²SCAN+rVV10 relaxation in VASP, with steps from PET-MAD, 2 runs (12 atoms): 330 to 446 s each on 8 vCPUs (Intel Xeon)."]}